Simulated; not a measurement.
{"formula": "Rb2KScBr6", "space_group": "C2/m", "property": "band gap", "method": {"name": "HSE06, without phonons or spin–orbit coupling, but for the values that name the coupling", "program": "dft"}, "notes": ["Coordinates of k are in the reciprocal axes of the conventional cell."], "values": {"band_gap_eV": 4.77, "gap_type": "direct", "valence_top_at": "zone-boundary point k = (1, 0, 0)", "conduction_bottom_at": "zone-boundary point k = (1, 0, 0)", "least_direct_gap_eV": 4.77, "band_gap_with_spin_orbit_eV": 4.72}, "structure": {"cell": {"a": 13.313, "b": 7.736, "c": 8.161, "beta": 123.04}, "sites": [["Rb", "4i", 0.2395, 0, 0.7339], ["K", "2a", 0, 0, 0], ["Sc", "2d", 0, 0.5, 0.5], ["Br", "4i", 0.2776, 0, 0.186], ["Br", "8j", 0.058, 0.2605, 0.335]], "relaxed_in": "r²SCAN+rVV10", "starting_structure": "a calculated one from the Open Quantum Materials Database"}, "ground_state": {"method": "r²SCAN+rVV10", "program": "dft", "energy_above_hull_meV_per_atom": 22, "band_gap_eV": 3.76, "magnetic_order": "none"}, "notes_on_the_results": {"notes": ["The gap with spin–orbit coupling is HSE06's, less the 0.05 eV that the coupling takes from the gap in r²SCAN on this structure.", "The remaining notes are on the crystal's structure and ground state.", "Another structure of this formula, one from OQMD in space group P2_1/c, lies 9 meV per atom below the crystal."], "on_the_method": {"known_error": "In our tests on ten ionic halides to which it gave 4 to 6 eV, HSE06 was 1.1 to 2.6 eV narrower than the measured band gap."}}, "run_times": {"this_property": ["HSE06 single point with band energies (10 atoms, 16 k-points, bands at 4 k-points): 14 s on 16 vCPUs (Intel Xeon).", "r²SCAN single point, 2 runs (10 atoms): 15 s (3×3×3 k-mesh) and 33 s (5×5×5 k-mesh) on 4 vCPUs (Intel Xeon).", "r²SCAN single point with band energies (10 atoms, 3×3×3 k-mesh, bands at 62 k-points): 7 s on 16 vCPUs (Intel Xeon).", "r²SCAN single point with band energies (10 atoms, 3×3×3 k-mesh, bands at 17 k-points): 13 s on 4 vCPUs (Intel Xeon).", "r²SCAN+SOC single point with band energies (10 atoms, 3×3×3 k-mesh, with a search for the band edges over many further k-points): 16 s on 16 vCPUs (Intel Xeon).", "Together these used 14 vCPU-minutes.", "Of these, the runs added for a study of the band edges with spin–orbit coupling (methods run: r²SCAN, r²SCAN+SOC) used 10 vCPU-minutes.", "A calculation may also rest on runs that weren't added for it."]}}